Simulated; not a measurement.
{"formula": "WS2", "space_group": "P6_3/mmc", "property": "quasiparticle band gap", "method": {"name": "G₀W₀ from r²SCAN, without phonons or spin–orbit coupling, but for the values that name the coupling", "program": "dft", "known_error": "In our tests on nine chalcogenides, nitrides and silicides of early transition metals, G₀W₀ from r²SCAN missed the measured gap by 0.15 eV on average, and was usually too wide."}, "notes": ["For the gap with spin–orbit coupling, each band edge is moved as the coupling moves it in r²SCAN.", "The DFT code gives the quasiparticle levels, and our own scripts extrapolate them in plane waves and k-points and interpolate them onto a denser mesh of k-points.", "Coordinates of k are in the reciprocal axes of the conventional cell."], "values": {"band_gap_eV": 1.56, "gap_type": "indirect", "valence_top_at": "Γ", "conduction_bottom_at": "near k = (0.17, 0.17, 0)", "least_direct_gap_eV": 2.26, "least_direct_gap_at": "K", "numerical_error_eV": 0.07, "quasiparticle_weight_at_valence_top": 0.77, "quasiparticle_weight_at_conduction_bottom": 0.78, "gap_between_the_same_states_in_r²SCAN_eV": 1.15, "gap_between_the_same_states_with_bare_exchange_eV": 5.7, "band_gap_with_spin_orbit_eV": 1.5, "least_direct_gap_with_spin_orbit_eV": 2.06}, "measured": ["The measured band gap is 1.4 eV, at room temperature, from an ionic-liquid-gated transistor's threshold voltages, on thin flakes, taken here to be of the form with space group P6_3/mmc (Braga et al., arXiv:1302.1360, 2013).", "The measured least direct gap is about 1.97 eV, as the A exciton's energy, at an unstated temperature, by spectroscopic ellipsometry, on exfoliated multilayer flakes (Munkhbat et al., ACS Photonics, 2022).", "A measured gap includes the effects of vibrations and of spin–orbit coupling, which usually narrow it, and an optical one is lower again by the exciton's binding. Where the gap is indirect, a value that isn't said to be direct or indirect may be the lowest direct gap.", "Measured: band gap 1.4 eV (2H, bulk, indirect).", "Measured: band gap 1.4 eV (indirect, bulk).", "Measured: band gap 1.3 eV (2H, bulk).", "Measured: smallest direct gap 1.97 eV (spectroscopic ellipsometry).", "Measured: smallest direct gap 1.98 eV (300 K, A exciton transition energy, exciton binding not added)."], "structure": {"cell": {"a": 3.17, "c": 12.492}, "sites": [["W", "2c", "1/3", "2/3", 0.25], ["S", "4f", "1/3", "2/3", 0.6249]], "relaxed_in": "r²SCAN+rVV10", "starting_structure": "a measured one from the Crystallography Open Database"}, "ground_state": {"method": "r²SCAN+rVV10", "program": "dft", "energy_above_hull_meV_per_atom": 0, "band_gap_eV": 1.13, "band_gap_with_spin_orbit_eV": 1.08, "magnetic_order": "none"}, "notes_on_the_results": {"notes": ["G₀W₀ starts from r²SCAN without rVV10, whose gap on this structure is 1.15 eV.", "On 243 k-points, with the screening and the empty bands cut off at 100 eV, G₀W₀'s gap is an unconverged 1.48 eV. Extrapolating the mesh, from 98 and 243 points, changes that by 0.00 eV. Extrapolating the basis, by runs with harder PAW files and cutoffs of up to 400 eV on a coarser mesh, and by a remainder that is fitted to higher cutoffs in small cells, changes it by +0.08 eV. An edge lies between the mesh's points, where the correction is interpolated. The numerical error is about ±0.07 eV, mostly from the basis."]}, "run_times": {"this_property": ["G₀W₀@r²SCAN quasiparticle energies with their ground state, 4 runs (6 atoms): from 5 s (9 k-points, 273 bands, 100 eV screening cutoff) to 3.0 min (98 k-points, 273 bands, 100 eV screening cutoff) on 4 vCPUs, summing to 6.3 min.", "G₀W₀@r²SCAN quasiparticle energies with their ground state, 2 runs (6 atoms): 4.2 min (243 k-points, 273 bands, 100 eV screening cutoff) and 5.1 min (9 k-points, 2,015 bands, 400 eV screening cutoff) on 16 vCPUs (AMD EPYC).", "r²SCAN+rVV10 single point with band energies, 2 runs (6 atoms, 98 k-points): 4 s (bands at 37 k-points) and 4 s (bands at 3 k-points) on 4 vCPUs (AMD EPYC).", "r²SCAN single point, 2 runs (6 atoms): 3 s (98 k-points) and 3 s (432 k-points) on 4 vCPUs (AMD EPYC).", "r²SCAN single point with band energies, 4 runs (6 atoms, 98 k-points): from 2 s (bands at 21 k-points) to 6 s (bands at 79 k-points) on 4 vCPUs (AMD EPYC), summing to 13 s.", "r²SCAN+SOC single point with band energies (6 atoms, 98 k-points, with a search for the band edges): 28 s on 16 vCPUs (Intel Xeon).", "Together these used 3.1 vCPU-hours."]}}